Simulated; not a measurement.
{"formula": "Sc3PS2", "space_group": "P-3m1", "property": "optical response and colour of a metal", "method": {"name": "r²SCAN", "program": "dft", "known_error": "In our tests on 21 metals, its reflectance near 633 nm missed the measured one by 4 percentage points in the median, but by 19 to 28 in copper, TiN and AuAl₂, and in an earlier test by 38 in VN."}, "notes": ["The spectrum is that of independent particles, without local fields or spin–orbit coupling. The free electrons' damping isn't calculated, but taken as 0.1 eV. The transitions between bands are smeared by 0.1 eV, and their lifetimes, which would smooth peaks and dips, are left out.", "A reflectance is a flat surface's at normal incidence, and the colour is that of its mirror reflection in daylight. They and ε are means over polarisations. The film is free-standing and has that mean ε, and the sunlight is AM1.5G. The sphere is far smaller than the wavelength, and a value for a range is a mean over photon energy. The dip is the lowest clear local minimum from 390 to 750 nm, and its place is only rough.", "The lowest plasmon is taken as the first energy at which ε₁ rises through zero with an ε₂ under 2, or under 5 if that zero is sharp. The strongest peak of energy loss can lie far higher."], "caution": "The crystal's structure or ground state is in some doubt; see the notes after the results.", "structure": {"cell": {"a": 3.711, "c": 9.098}, "sites": [["Sc", "1a", 0, 0, 0], ["Sc", "2d", "1/3", "2/3", 0.3386], ["P", "1b", 0, 0, 0.5], ["S", "2d", "1/3", "2/3", 0.8355]], "relaxed_in": "r²SCAN", "starting_structure": "a calculated one from the Open Quantum Materials Database"}, "values": {"unscreened_plasma_energy_of_free_electrons_eV": 5.59, "polarisation_of_plasmon_and_onset": "none, as they are those of the mean ε", "lowest_plasmon_eV": 1.87, "interband_onset_eV": null, "width_of_clear_window_above_plasmon_eV": 0.0, "reflectance_percent": {"450 nm": 25, "550 nm": 17, "633 nm": 14, "650 nm": 16}, "permittivity_at_633_nm": {"ε1": 0.99, "ε2": 2.3}, "dip_in_reflectance": {"wavelength_nm": 610, "reflectance_percent": 14}, "interband_ε2": {"0.5 eV": 2.8, "0.75 eV": 1.4, "1 eV": 1.1, "1.25 eV": 0.98, "1.5 eV": 1.1, "2 eV": 2.0, "3 eV": 5.4, "5 eV": 6.7}, "colour_CIELAB": {"L*": 48, "a*": 0, "b*": -14, "C*": 14}, "sunlight_absorbed_by_an_opaque_piece_percent": 46, "daylight_through_a_10_nm_film_percent": 72, "width_of_hyperbolic_range_eV": 0.0, "absorption_of_a_small_sphere_in_water_um2_per_um3": {"400 to 700 nm": 17, "700 to 1350 nm": 26}, "mean_interband_ε2_from_800_to_2500_nm": 1.3}, "ground_state": {"method": "r²SCAN", "program": "dft", "energy_above_hull_meV_per_atom": 14, "magnetic_order": "none"}, "notes_on_the_results": {"notes": ["With the transitions between bands, the lowest plasmon lies at 1.87 eV, where the mean ε₁ rises through zero and ε₂, with the free electrons' part, is 2.0. By axis, the lowest plasmons are: 1.87 eV across c and 1.88 eV along c.", "Up to 8 eV, the mean ε₂ of the transitions between bands has a local peak of 7.6 at 5.8 eV. It is already over 1 at 0.3 eV, the lowest energy that is looked at, so no onset is given. But it falls under 1 higher up. Counting only energies below 5 eV, it stays there longest from 1.10 eV, and that stretch ends at 1.32 eV. It is over 1 at the plasmon, so no clear window, in which it would stay under 1, opens there.", "Between 0.5 and 5 eV, a small sphere of it in water absorbs with its most prominent peak at 1.64 eV, where its cross-section for each volume is 96 μm² per μm³ and ε is −3.5 + 1.7i. The sphere's plasmon needs ε₁ near −3.5 and a small ε₂.", "From 7.21 eV to 7.47 eV, ε₁ is negative for one polarisation and positive for another, and that is the widest of several such stretches. But to count as hyperbolic it has to be larger in size than ε₂ in both, and no such range is 0.05 eV wide. Within that stretch it comes nearest at 7.44 eV, where ε is −0.25 + 6.1i across c and 0.28 + 6.4i along c.", "The remaining notes are on the crystal's structure and ground state.", "The crystal lies 14 meV per atom above another structure of this formula, one from Alexandria in space group Immm."]}, "run_times": {"this_property": ["r²SCAN single point with independent-particle optics (6 atoms, 576 k-points, 75 bands, k·p interpolation between the k-points): 36 s on 4 vCPUs (Intel Xeon)."]}}